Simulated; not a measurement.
{"what": "The passage of one Co atom through monolayer GaSe with no defect.", "series": ["Metals through monolayer GaSe with no defect (the metal changes)", "Co through openings in monolayer GaSe (the opening changes)", "Co through sheets with no defect (the sheet changes)"], "method": "Plane-wave PAW DFT in our DFT code, with a smooth cutoff about 510 eV, Gaussian smearing of 0.01 eV, a dipole correction and a search for lower electronic states at each minimum and top. Structures, and every value that names no other method, are from r²SCAN+rVV10 on Γ alone, at its own lattice constant. The values of HSE06+rVV10, rev-vdW-DF2, RPBE are single points at those structures, and not their own minima or saddles. HSE06's rVV10 has our DFT code's own fitted damping. RPBE has no dispersion. Each value under energies includes the change that r²SCAN+rVV10 gave on a Γ-centred 3×3 k-mesh. The periodic cell is neutral, with one guest, and the sheet free-standing, with no substrate, metal film or field. Energies are static, with no zero-point or thermal terms, and with collinear spin and no spin–orbit coupling.", "search": "The learned potential PET-MAD-S 1.6 proposed the structures: it dropped the atom on up to ten spots of each face (or of one, where they're alike) and put it at 16 random places in the sheet, all within 2.8 Å of the cell's middle, and relaxed 3 ways through, of which 1 had its minima relaxed in DFT. The minima and tops given here were then relaxed in r²SCAN+rVV10, with every atom free and the cell fixed, the tops by a climbing elastic band. The atom was also dropped on any of the usual sites that those lacked in r²SCAN+rVV10 itself. The path is the lowest over all those hops, which may be joined through copies by symmetry. Hops that looked far lower than the highest weren't climbed. No search was made for a path on which one of the sheet's atoms goes on in the guest's place, so a lower route may exist. Bands were split at their relaxed dips, which then count as stops.", "lab_check": "The barriers are unchecked, as we found no measured one for a metal's passage through a known opening. Against related measurements, mostly on supported sheets or bulk crystals, r²SCAN+rVV10 missed two of our marks. Taking a top under the free atom's energy plus 0.3 eV as passable, it gave 4 of 5 reported outcomes (3 of them inferred with DFT's help), but not the only one that was blocked, Au at bilayer silica. For K on graphene it gave a binding 46% (0.46 eV) stronger, and a height just over 7% lower, than those on graphite, against marks of 25% and 7%. It met our marks on 6 bond lengths in graphene's holes (1.2% off on average; 4 are EXAFS fits of N-doped carbon powders) and on adatoms' sites and magnetism (5 of 6 right, but not Co's site).", "known_errors": "The search can miss a lower path or minimum. A second one, with other random starts and twice the effort, moved 5 of 58 random cases' barriers by over 0.1 eV: one down by 0.4 eV (53%), and four up by 8 to 14%. Another learned potential led DFT to a barrier over 0.1 eV lower in 2 of 27 (by 4 to 5%), and to such a deeper minimum in 1 of 28 (by 7% of its binding). Cells about twice as large moved 10 barriers by 0.05 eV on average (1.5% of their mean, but 45% of the smallest), and their binding energies by up to 7%, though the cases that depend most on the k-mesh weren't among them. In 4 cases VASP, on the same structures, differed by up to 0.02 eV in the barrier (at most 8%) and up to 0.13 eV in the binding energy (29% of that one).", "definitions": "A minimum counts if the guest has pulled none of the sheet's atoms from its place, or else only where no other was found. A landing is the lowest such one that an atom dropped from that side relaxed into, which can lie within the sheet, or at which the proposed paths stopped at over 2.9 Å from the middle on that side, if the way from there has the same top. A barrier is the path's top over that landing, so it leaves out the energy to get away again afterwards. The binding energy is the free atom's and the empty sheet's, less that of the deepest minimum that counts, which needn't lie on the path. A height is over the sheet's middle plane, as that lies about the atom. The solid metal is hcp Co. An atom is out of its place if it has lost over half of its bonds or, except at a landing, if the guest has taken its site. Such exchanges weren't searched for, and can lie much deeper. Where the atom slides on from such a landing, over humps of under 0.1 eV, to a minimum that still lies over 0.2 Å on its side, that is the landing instead.", "empty_sheet": {"cell": "Ga32Se32", "unstrained_lattice_constant_A": 3.751, "faces_are_alike": true, "widest_straight_channel_radius_to_the_nuclei_A": 2.17, "cell_moment_muB": {"r²SCAN+rVV10": 0.0, "HSE06+rVV10": 0.0, "rev-vdW-DF2": 0.0, "RPBE": 0.0}, "highest_filled_and_lowest_empty_level_from_the_upper_vacuum_eV": {"r²SCAN+rVV10": [-6.15, -3.47], "HSE06+rVV10": [-6.45, -3.37]}}, "free_atom_moment_muB": {"r²SCAN+rVV10": 3.0, "HSE06+rVV10": 3.0, "rev-vdW-DF2": 3.0, "RPBE": 3.0}, "outcome": "From above the atom can stop at a height of 3.0 Å, but a way that never rises more than 0.1 eV above that leads on to a minimum that is 0.31 eV lower, in r²SCAN+rVV10 on the coarser k-mesh. So that minimum is taken as the landing.", "energies": {"barrier_from_above_eV": {"r²SCAN+rVV10": 0.31, "HSE06+rVV10": 0.28, "rev-vdW-DF2": 0.34, "RPBE": 0.39}, "binding_energy_eV": {"r²SCAN+rVV10": 3.49, "HSE06+rVV10": 2.57, "rev-vdW-DF2": 3.81, "RPBE": 3.03}, "top_over_the_free_atom_eV": {"r²SCAN+rVV10": -1.88, "HSE06+rVV10": -0.99, "rev-vdW-DF2": -2.32, "RPBE": -1.51}, "top_over_the_deepest_minimum_eV": {"r²SCAN+rVV10": 1.61, "HSE06+rVV10": 1.58, "rev-vdW-DF2": 1.5, "RPBE": 1.53}, "deepest_minimum_over_the_solid_metal_eV": {"r²SCAN+rVV10": 1.4}, "top_over_the_solid_metal_eV": {"r²SCAN+rVV10": 3.02}}, "agreement": {"barrier_from_above": "The 4 functionals span 0.11 eV (35% of r²SCAN+rVV10's value), and agree on the sign.", "binding_energy": "The 4 functionals span 1.24 eV (36% of r²SCAN+rVV10's value), and agree on the sign.", "top_over_the_free_atom": "The 4 functionals span 1.33 eV (71% of r²SCAN+rVV10's value), and agree on the sign."}, "rates": {"about": "log₁₀ of the passages a second of an atom at the upper landing, by Arrhenius's law with an assumed, and not calculated, attempt frequency of 10¹³ per second. It leaves out getting away on the far side, and the atom's leaving by easier ways.", "at_100_C": {"r²SCAN+rVV10": 8.8, "HSE06+rVV10": 9.2, "rev-vdW-DF2": 8.4, "RPBE": 7.7, "spread_in_decades": 1.5}, "at_400_C": {"r²SCAN+rVV10": 10.7, "HSE06+rVV10": 10.9, "rev-vdW-DF2": 10.5, "RPBE": 10.1, "spread_in_decades": 0.8}}, "landing_from_above": {"height_A": 2.3, "nearest_neighbours_A": {"Se": [2.23, 2.4, 2.46], "Ga": [2.28, 2.36]}, "guest_hirshfeld_moment_muB": 1.15, "guest_bader_charge_e": 0.21, "sheet_bonds_opened": ["Ga–Se from 2.46 to 3.00 Å"], "largest_move_of_a_sheet_atom_A": 0.58, "cell_moment_muB": {"r²SCAN+rVV10": 1.0, "HSE06+rVV10": 1.0, "rev-vdW-DF2": 1.0, "RPBE": 1.0}, "highest_filled_and_lowest_empty_level_from_the_upper_vacuum_eV": {"r²SCAN+rVV10": [-5.24, -3.97], "HSE06+rVV10": [-5.66, -3.59]}}, "deepest_minimum": {"height_A": -0.0, "nearest_neighbours_A": {"Ga": [2.42, 2.42, 2.42, 2.42, 2.42, 2.42]}, "guest_hirshfeld_moment_muB": 0.99, "guest_bader_charge_e": -0.14, "largest_move_of_a_sheet_atom_A": 0.31, "cell_moment_muB": {"r²SCAN+rVV10": 1.0, "HSE06+rVV10": 1.0, "rev-vdW-DF2": 1.0, "RPBE": 1.0}, "highest_filled_and_lowest_empty_level_from_the_upper_vacuum_eV": {"r²SCAN+rVV10": [-5.3, -3.84], "HSE06+rVV10": [-5.86, -3.49]}}, "top_of_the_path": {"height_A": 1.12, "nearest_neighbours_A": {"Ga": [2.28, 2.33, 2.34], "Se": [2.54, 2.57, 2.6]}, "guest_hirshfeld_moment_muB": 1.17, "guest_bader_charge_e": 0.16, "largest_move_of_a_sheet_atom_A": 0.31, "cell_moment_muB": {"r²SCAN+rVV10": 1.0, "HSE06+rVV10": 1.0, "rev-vdW-DF2": 1.0, "RPBE": 1.0}, "highest_filled_and_lowest_empty_level_from_the_upper_vacuum_eV": {"r²SCAN+rVV10": [-4.74, -3.9], "HSE06+rVV10": [-4.85, -3.74]}, "energy_of_bending_the_sheet_alone_eV": 0.78}, "path": {"about": "From above to below, in r²SCAN+rVV10, without the finer mesh. Energies count from the landing from above, and the images' include the smearing's entropy.", "steps": [{"minimum_eV": 0.0, "height_A": 2.3, "nearest_neighbours_A": {"Se": [2.23, 2.4, 2.46], "Ga": [2.28, 2.36]}}, {"hop": "climbed", "top_eV": 0.32, "images_height_A": [2.3, 2.27, 1.84, 1.12, 0.63, 0.2, 0.0], "images_eV": [0.0, 0.0, 0.02, 0.32, 0.26, 0.03, -0.07], "images_cell_moment_muB": [1.0, 1.0, 1.0, 1.0, 1.0, 1.0, 1.0]}, {"minimum_eV": -0.07, "height_A": 0.0, "nearest_neighbours_A": {"Ga": [2.42, 2.42, 2.44, 2.44, 2.44, 2.44]}}, {"hop": "a copy of another by symmetry", "top_eV": 0.32, "images_height_A": [-0.0, -0.2, -0.63, -1.12, -1.84, -2.27, -2.3], "images_eV": [-0.07, 0.03, 0.26, 0.32, 0.02, 0.0, 0.0], "images_cell_moment_muB": [1.0, 1.0, 1.0, 1.0, 1.0, 1.0, 1.0]}, {"minimum_eV": 0.0, "height_A": -2.3, "nearest_neighbours_A": {"Se": [2.23, 2.4, 2.46], "Ga": [2.28, 2.36]}}]}, "structures": {"about": "Cartesian positions in Å, from r²SCAN+rVV10, of the guest and of 24 of the sheet's atoms about its way.", "cell": [[15.003, 0.0, 0.0], [-7.501, 12.993, 0.0], [0.0, 0.0, 19.0]], "empty": ["Ga 0.00 2.17 1.22", "Ga 0.00 2.17 -1.22", "Se 1.88 1.08 2.37", "Se 1.88 1.08 -2.37", "Se 0.00 4.33 2.37", "Se 0.00 4.33 -2.37", "Ga 1.88 -1.08 1.22", "Ga 1.88 -1.08 -1.22", "Se 3.75 -2.17 2.37", "Se 3.75 -2.17 -2.37", "Ga 3.75 2.17 1.22", "Ga 3.75 2.17 -1.22", "Se -3.75 -2.17 2.37", "Se -3.75 -2.17 -2.37", "Ga -3.75 2.17 1.22", "Ga -3.75 2.17 -1.22", "Se -1.88 1.08 2.37", "Se -1.88 1.08 -2.37", "Ga 0.00 -4.33 1.22", "Ga 0.00 -4.33 -1.22", "Ga -1.88 -1.08 1.22", "Ga -1.88 -1.08 -1.22", "Se 0.00 -2.17 2.37", "Se 0.00 -2.17 -2.37"], "landing_from_above": ["Co 0.23 0.23 2.35", "Ga -0.01 2.14 1.12", "Ga -0.01 2.22 -1.31", "Se 2.22 1.09 2.83", "Se 1.88 1.09 -2.39", "Se 0.00 4.27 2.34", "Se 0.00 4.38 -2.47", "Ga 1.91 -1.02 1.25", "Ga 1.90 -1.06 -1.19", "Se 3.74 -2.19 2.38", "Se 3.75 -2.16 -2.38", "Ga 3.75 2.17 1.26", "Ga 3.73 2.16 -1.18", "Se -3.83 -2.22 2.38", "Se -3.75 -2.16 -2.36", "Ga -3.72 2.16 1.18", "Ga -3.73 2.16 -1.25", "Se -2.03 0.99 2.57", "Se -1.88 1.06 -2.41", "Ga 0.01 -4.33 1.19", "Ga 0.00 -4.31 -1.23", "Ga -1.96 -1.10 1.26", "Ga -1.90 -1.06 -1.18", "Se -0.11 -2.21 2.49", "Se 0.00 -2.13 -2.32"], "deepest_minimum": ["Co 1.88 1.08 0.00", "Ga 0.09 2.11 1.28", "Ga 0.09 2.11 -1.28", "Se 1.87 1.08 2.68", "Se 1.87 1.08 -2.68", "Se 0.00 4.32 2.35", "Se 0.00 4.32 -2.35", "Ga 1.87 -0.98 1.28", "Ga 1.88 -0.98 -1.28", "Se 3.74 -2.16 2.35", "Se 3.74 -2.16 -2.35", "Ga 3.66 2.11 1.28", "Ga 3.66 2.11 -1.28", "Se -3.75 -2.16 2.37", "Se -3.75 -2.16 -2.37", "Ga -3.75 2.18 1.21", "Ga -3.75 2.18 -1.21", "Se -1.87 1.09 2.35", "Se -1.87 1.09 -2.35", "Ga 0.01 -4.34 1.21", "Ga 0.01 -4.34 -1.21", "Ga -1.87 -1.08 1.21", "Ga -1.87 -1.08 -1.21", "Se 0.01 -2.16 2.35", "Se 0.02 -2.16 -2.35"], "top_of_the_path": ["Co 0.07 0.12 1.15", "Ga 0.01 2.38 1.43", "Ga -0.06 1.95 -1.06", "Se 1.95 1.11 2.55", "Se 1.85 1.07 -2.33", "Se 0.02 4.49 2.46", "Se -0.02 4.20 -2.20", "Ga 2.03 -1.14 1.30", "Ga 1.77 -1.08 -1.17", "Se 3.84 -2.19 2.42", "Se 3.70 -2.16 -2.32", "Ga 3.74 2.17 1.28", "Ga 3.73 2.15 -1.16", "Se -3.68 -2.11 2.31", "Se -3.88 -2.24 -2.60", "Ga -3.69 2.15 1.21", "Ga -3.73 2.13 -1.23", "Se -1.88 1.11 2.49", "Se -1.90 1.06 -2.45", "Ga 0.01 -4.27 1.16", "Ga -0.01 -4.32 -1.27", "Ga -1.91 -1.09 0.99", "Ga -2.00 -1.17 -1.43", "Se 0.01 -2.15 2.40", "Se 0.00 -2.18 -2.47"]}, "run_times": ["relaxation with r²SCAN+rVV10 in our DFT code (4 atoms): 10 s on 8 vCPUs (AMD EPYC).", "starting structures, relaxed by the learned potential PET-MAD-S 1.6 (64 atoms): 26 s on 4 vCPUs (AMD EPYC).", "r²SCAN+rVV10 relaxations in our DFT code, with searches for lower electronic states, 11 runs (64 to 65 atoms): 45 to 440 s each on 16 vCPUs (AMD EPYC).", "a search for resting places and paths, by the learned potential PET-MAD-S 1.6 (65 atoms): 172 s on 8 vCPUs (Intel Xeon).", "r²SCAN+rVV10 climbing elastic band in our DFT code, with a search for lower electronic states at its top, 4 runs (65 atoms): 1,336 to 4,222 s each on 16 vCPUs (AMD EPYC).", "single points in our DFT code, with searches for lower electronic states, by r²SCAN+rVV10, rev-vdW-DF2, RPBE, 5 runs (1 to 65 atoms): 174 to 983 s each on 16 vCPUs (AMD EPYC).", "HSE06+rVV10 single point in our DFT code, started from r²SCAN+rVV10's, with searches for lower electronic states, 2 runs (65 atoms): 42 to 43 s each on one H100.", "HSE06+rVV10 single point in our DFT code, started from r²SCAN+rVV10's, with searches for lower electronic states, 3 runs (1 to 65 atoms): 25 to 36 s each on one H200.", "single points in our DFT code, with searches for lower electronic states, by r²SCAN+rVV10 (64 atoms): 39 s on 16 vCPUs (AMD EPYC).", "r²SCAN+rVV10 relaxation of the solid metal in our DFT code (2 atoms): 12 s on 8 vCPUs (AMD EPYC)."]}